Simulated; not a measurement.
{"formula": "LaRh", "space_group": "Cmcm", "property": "relaxed structure and ground state", "method": {"name": "MS2", "program": "VASP 6.6.1", "in_general": "The crystal is relaxed with density functional theory in VASP, a plane-wave PAW code, using MS2, a meta-GGA functional, with spin. DFT starts from a learned potential's guess (PET-MAD or PET-OMat) where that lies near the starting structure, and from the starting structure too where the guess goes far. A few collinear magnetic orders are tried wherever a moment survives, and the relaxation keeps the starting symmetry unless such an order lowers it. All this is at 0 K, for perfectly ordered crystals, without zero-point energy, spin–orbit coupling, a Hubbard U or long-range dispersion forces. VASP gives the energies, forces and stresses, and our own optimiser moves the atoms and the cell, with the stress corrected for the finite cutoff. In our tests, runs on one structure settled in states up to 0.17 eV per atom apart, and volumes were up to 8% too small."}, "values": {"volume_Å3_per_atom": 22.95, "density_g_per_cm3": 8.75, "formation_energy_eV_per_atom": -0.617, "band_gap_eV": 0.0, "magnetic_order": "none"}, "structure": {"cell": {"a": 3.945, "b": 11.225, "c": 4.146}, "sites": [["La", "4c", 0, 0.1391, 0.25], ["Rh", "4c", 0, 0.4128, 0.25]], "relaxed_in": "MS2", "starting_structure": "a calculated one from the Materials Project", "before_relaxation": {"space_group": "Cmcm", "cell": {"a": 3.965, "b": 11.485, "c": 4.148}, "sites": [["La", "4c", 0, 0.1386, 0.25], ["Rh", "4c", 0, 0.4116, 0.25]]}}, "notes_on_the_results": {"notes": ["Relaxed LaRh: space group Cmcm, 4 atoms in the primitive cell, 22.95 Å³ per atom, 8.75 g/cm³", "Neighbours: La has 7 Rh (4 at 2.92, 1 at 3.07 and 2 at 3.22 Å) and 8 La (2 at 3.75, 4 at 3.79 and 2 at 3.94 Å). Rh has 2 Rh at 2.85 Å and 7 La (4 at 2.92, 1 at 3.07 and 2 at 3.22 Å).", "Formation energy: −0.617 eV per atom, from double hcp La (space group P6_3/mmc) and fcc Rh (space group Fm-3m).", "Magnetism: no moments. No lower state came from starting with parallel spins.", "Band gap (MS2): none, so it is a metal. The density of states at the Fermi level, averaged over about 0.1 eV, is 0.42 per eV per atom."]}, "run_times": {"this_calculation": ["VASP, MS2 single point, 3 runs (4 atoms, light settings): from 55 s (75 k-points, spin-polarised) to 7.2 min (240 k-points) on 4 vCPUs, summing to 13 min.", "The learned potential PET-OMat, finite-difference Hessian to precondition DFT's relaxation, 2 runs (4 atoms): 9 to 12 s each on 4 vCPUs.", "VASP, MS2 relaxation (4 atoms, 200 k-points, 5 steps): 11 min on 4 vCPUs (AMD EPYC).", "VASP, MS2 relaxation (4 atoms, 1,200 k-points, 4 steps): 9.3 min on 16 vCPUs (AMD EPYC).", "VASP, MS2 single point with band energies (4 atoms, 480 k-points, bands at 238 k-points): 2.7 min on 16 vCPUs (AMD EPYC).", "Together these used 4.8 vCPU-hours."]}}